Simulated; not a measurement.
{"formula": "RbK2TeF", "space_group": "P4/mmm", "property": "refractive index and optical absorption", "method": {"name": "r²SCAN+rVV10 by independent particles, moved to HSE06's gap, without excitons, local fields, phonons or spin–orbit coupling", "program": "dft", "known_error": "In our tests on 54 crystals with direct gaps over 1.2 eV, it missed the refractive index measured below the gap by 3% on average, while Abbe numbers were about a quarter too high, and absorption near the edge was often only half the measured."}, "notes": ["If p, d or f levels of Te form a band edge, spin–orbit coupling mixes them, which can shrink the spread between polarisations.", "The onsets share the error of HSE06's gap. In our tests on 150 semiconductors to which it gave 1 to 4 eV, HSE06 missed the measured gap by 0.3 eV on average, and was up to about 1 eV too narrow in ionic ones.", "The remaining notes are on the crystal's structure and ground state.", "The gap in r²SCAN+rVV10 is typically 20 to 30% too narrow, by our tests.", "With spin–orbit coupling a gap in r²SCAN+rVV10 is usually too narrow, so it needn't be nearer the real one than the gap without."], "caution": "Some of these results are doubtful; see the notes after them.", "values": {"refractive_index_at_long_wavelengths": 1.9, "electronic_permittivity": 3.61, "refractive_index_at_589_nm": 1.99, "refractive_index_at_589_nm_by_polarisation": {"across c": 1.98, "along c": 2.01}, "birefringence_at_long_wavelengths": 0.02, "birefringence_at_589_nm": 0.029, "abbe_number": 13, "onset_of_direct_absorption_at_1_per_μm_eV": 3.31, "onset_above_band_gap_eV": 0.07, "onset_of_direct_absorption_at_10_per_μm_eV": 3.91, "direct_absorption_at_589_nm_per_μm": 0, "efficiency_of_an_ideal_solar_cell_0.5_μm_thick_by_direct_absorption_percent": 2.2}, "structure": {"cell": {"a": 5.275, "c": 5.377}, "sites": [["Rb", "1a", 0, 0, 0], ["K", "2e", 0, 0.5, 0.5], ["Te", "1c", 0.5, 0.5, 0], ["F", "1b", 0, 0, 0.5]], "relaxed_in": "r²SCAN+rVV10", "starting_structure": "a calculated one from the Alexandria database"}, "ground_state": {"method": "r²SCAN+rVV10", "program": "dft", "energy_above_hull_meV_per_atom": 10, "magnetic_order": "none"}, "notes_on_the_results": {"notes": ["Every transition is moved up by 0.32 eV, which makes the least direct gap 3.23 eV, as in HSE06. That is also its band gap.", "The transition across r²SCAN+rVV10's least direct gap, at Γ, is allowed: its Kane energy 2|p|²/m is 3.07 eV, as a mean over polarisations (4.6 across c and 0.00 along c). That is summed over the 2 transitions within about 0.03 eV of the lowest.", "Some polarisation reaches 1 per μm at 3.27 eV, and at 3.39 eV all of them do, a spread of 0.13 eV. By axis, it is first reached at 3.27 eV across c and 3.39 eV along c.", "Up to 10 eV, the mean ε₂, smoothed by 0.1 eV, has peaks of 8.2 at 5.8 eV and 1.4 at 9.3 eV.", "Spin–orbit coupling, which is left out, narrows the least direct gap by 0.25 eV, and may move the onsets by as much."]}, "run_times": {"this_property": ["HSE06 single point with band energies (5 atoms, 54 k-points, bands at 4 k-points): 8 s on 16 vCPUs (Intel Xeon).", "r²SCAN+rVV10 single point with independent-particle optics (5 atoms, 108 k-points, 52 bands, k·p interpolation between the k-points): 32 s on 4 vCPUs (Intel Xeon).", "r²SCAN+rVV10 single point with independent-particle optics (5 atoms, 108 k-points, 1 k-point for the optics, 12 empty bands): 13 s on 4 vCPUs (Intel Xeon).", "Together these used 5.1 vCPU-minutes."]}}